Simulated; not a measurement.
{"material": "amorphous SiO₂/largely crystalline HfO₂ with an oxide layer of 50% Cs and 50% Sc", "family": "dipole layers between amorphous silica and largely crystalline hafnia", "design": {"dopant": "Cs", "codopant": "Sc", "share": 50}, "added_cations_1e14_per_cm2": {"Cs": 3.63, "Sc": 3.63}, "method": "Learned potentials made this structure. NEP89 quenched the two films, and PET-MAD relaxed them, and then, with every mass set to 25 u, melted the middle of the stack at 5000 K, held it at 3200 K for 4.5 ps, cooled it to 1400 K in 9 ps and then to 100 K, and relaxed it. r²SCAN at 500 eV (PAW, Γ point, dipole correction) then relaxed it for up to 12 steps, towards 0.12 eV/Å. Atoms tagged 0 stayed where the potentials put them, and those tagged 2 moved as one body. The undoped stacks' and crystalline oxides' values were calculated beforehand in the DFT code, with the same PAW files. A threshold shift is the vacuum step of a blank, which is the same stack with a layer of HfO₂, less this stack's.", "check_against_measurements": "This method missed its check: for six elements, differences between mean shifts were 0.32 V off, where 0.25 was allowed and predicting no change gives 0.44. That supports a large change's direction, and not its size. The other quantities are unchecked. No measured shift was compared for Cs. Measured with Sc alone, in other stacks: −0.05 V for a whole film of its oxide, with fixed charge taken out (Adachi et al., ECS Transactions 11(4), 157, 2007).", "limits": "There is no silicon channel, gate metal or fixed charge, and the layer was put at the interface by hand. The potentials have no explicit long-range electrostatics. PET-MAD's energies favour large dipoles more than r²SCAN's do, so it probably exaggerates differences between layers. The slab's free faces can set its gap. The melt's height is fixed by an assumed volume for each oxide, which the added thickness mostly repeats.", "note": "This is one small glass. Its step scatters from glass to glass by 0.6 to 1.2 V, depending on the layer, so only the mean of many is a prediction. A state's shares are as the DFT code divides it among the atoms, and another division would give other shares.", "zero_of_the_shifts": "The blank only adds HfO₂ to HfO₂, which should shift nothing, yet its vacuum step lies 0.26 ± 0.05 V from that of the stack with no layer, for an unknown cause. So the zero of these shifts is unsure by about that much, and those from the blank were mostly more negative than the measured ones.", "threshold_shift_of_all_cells_V": {"mean": -1.004, "standard_error": 0.094, "cells": 127, "mean_from_the_stack_with_no_layer": -0.738}, "r2SCAN": {"vacuum_step_hafnia_less_silica_eV": -0.325, "slab_gap_eV": 4.149, "highest_filled_state_shares": {"Si": 0.05, "O": 0.91, "Hf": 0.0, "Sc": 0.0, "Cs": 0.03}, "lowest_empty_state_shares": {"Si": 0.11, "O": 0.55, "Hf": 0.08, "Sc": 0.2, "Cs": 0.06}, "threshold_shift_V": -1.281, "largest_force_left_eV_per_angstrom": 0.165, "dopants": {"Cs": {"effective_coordination_number": 4.86, "oxygen_bond_angstrom": 3.123, "share_of_its_oxygens_on_Si": 0.67, "share_of_its_oxygens_on_Hf": 0.38}, "Sc": {"effective_coordination_number": 4.28, "oxygen_bond_angstrom": 2.024, "share_of_its_oxygens_on_Si": 0.53, "share_of_its_oxygens_on_Hf": 0.53}}, "Si_O_Si_bridges": 43, "oxygens_on_one_Si": 10, "O_O_bonds": 0}, "structure_from_the_learned_potentials": {"cell_angstrom": [10.5, 10.5, 30.0], "elements": "Si Si O O Si O O Si O Si Si Si O O O O Si Si O O O O Si O O O O O Si O Si O O O O O Si O Si O Si O O O O O O O O O Si O Si Si Si Si O Si O O O O O Si Si O O O O O O Si O Hf O Hf O O O O O O O O O Hf O Hf Hf O O O O O O Hf Hf O Hf Hf O O O O O O Hf Hf O Hf Hf Hf O O Hf O Hf O O Hf O Hf O O Hf Hf O Hf O O O O O O Hf O O O O Hf O Hf O O Sc O Sc O O Cs Cs O O Sc O O Cs Cs O Sc", "tags": "0110000100011010001011010101101001010110101110000001011100011110110101012221211111212112122112121111211222211121222122222222121122211122112211111111111111111111", "positions_angstrom": [[4.136, 7.156, 6.471], [5.287, 8.557, 13.717], [5.247, 3.124, 10.745], [8.192, 3.64, 8.79], [0.783, 10.255, 6.123], [3.46, 0.611, 9.155], [5.888, 6.121, 8.69], [4.054, 6.668, 11.841], [10.328, 5.417, 8.068], [1.398, 2.364, 6.617], [1.23, 7.497, 6.042], [6.404, 2.245, 17.11], [0.325, 8.321, 11.602], [1.045, 3.868, 6.193], [2.681, 2.934, 10.276], [9.166, 0.664, 8.988], [3.33, 0.616, 7.548], [4.938, 7.411, 9.087], [4.898, 6.994, 13.167], [4.761, 0.127, 7.009], [4.133, 9.684, 13.45], [6.523, 9.028, 12.827], [5.347, 4.935, 7.668], [3.24, 1.557, 14.337], [4.253, 4.158, 8.577], [5.478, 8.42, 15.29], [7.31, 9.97, 7.224], [1.365, 6.498, 9.993], [9.292, 8.102, 11.059], [4.71, 5.647, 6.352], [8.579, 3.437, 10.356], [0.608, 2.029, 7.998], [0.932, 1.259, 5.488], [1.112, 0.752, 10.238], [3.703, 7.352, 8.03], [3.905, 5.233, 11.108], [5.804, 9.42, 7.292], [6.071, 0.612, 10.414], [9.242, 5.534, 12.427], [8.168, 1.87, 6.843], [10.473, 1.52, 9.397], [9.794, 10.191, 6.72], [5.545, 1.486, 12.825], [3.261, 0.821, 11.748], [2.593, 7.196, 12.224], [0.265, 6.257, 5.599], [1.03, 7.616, 7.672], [5.348, 8.243, 6.224], [2.071, 10.156, 7.142], [5.714, 8.797, 8.796], [7.937, 3.423, 7.216], [10.021, 2.702, 10.382], [8.584, 0.428, 7.466], [2.638, 1.287, 10.382], [3.987, 3.888, 10.16], [1.168, 6.93, 11.55], [6.418, 3.913, 7.039], [10.377, 4.962, 6.506], [2.784, 7.264, 5.614], [4.758, 7.627, 10.676], [8.639, 7.056, 12.126], [8.756, 4.867, 11.01], [7.612, 2.521, 11.307], [0.256, 6.779, 8.837], [4.025, 0.832, 13.205], [8.417, 9.404, 10.92], [2.973, 2.084, 6.918], [9.48, 7.476, 9.536], [0.846, 8.879, 5.272], [0.406, 5.755, 12.34], [8.918, 4.305, 6.261], [6.101, 1.904, 11.344], [3.561, 0.336, 24.664], [10.181, 7.334, 23.2], [6.047, 2.085, 22.9], [8.535, 5.609, 20.576], [6.044, 5.584, 22.908], [1.883, 5.423, 18.993], [4.663, 2.09, 19.303], [5.588, 3.597, 17.254], [4.701, 7.34, 20.997], [2.008, 9.123, 18.966], [0.796, 9.083, 22.908], [9.888, 5.447, 19.122], [0.793, 5.585, 22.914], [0.692, 7.174, 19.248], [9.96, 8.935, 19.316], [2.268, 2.085, 24.292], [5.882, 0.441, 19.409], [8.809, 3.833, 24.669], [8.77, 2.09, 22.705], [7.129, 2.172, 18.724], [9.923, 0.394, 20.993], [3.523, 2.092, 22.708], [7.305, 0.468, 20.912], [10.18, 3.834, 23.197], [3.193, 2.051, 20.642], [7.13, 5.497, 19.067], [0.691, 3.806, 19.493], [8.496, 2.148, 20.609], [6.046, 9.084, 22.905], [7.749, 10.066, 18.658], [9.896, 3.786, 21.078], [3.521, 9.082, 22.712], [3.559, 3.834, 24.667], [8.767, 5.583, 22.712], [2.267, 5.583, 24.297], [3.353, 9.041, 20.531], [10.485, 0.078, 17.404], [8.513, 9.25, 20.637], [2.266, 9.083, 24.296], [0.758, 0.245, 19.33], [8.809, 0.337, 24.659], [8.808, 7.334, 24.67], [7.516, 9.083, 24.293], [7.42, 7.539, 20.559], [10.184, 0.335, 23.192], [6.368, 3.833, 24.718], [3.518, 5.583, 22.71], [7.518, 2.085, 24.289], [3.558, 7.333, 24.665], [4.934, 0.335, 23.194], [6.37, 0.336, 24.718], [1.118, 3.833, 24.724], [3.268, 5.597, 20.576], [7.516, 5.583, 24.295], [7.349, 3.774, 20.8], [5.815, 3.94, 19.346], [1.121, 0.335, 24.718], [1.118, 7.336, 24.728], [6.368, 7.335, 24.721], [2.184, 7.325, 20.734], [4.658, 0.246, 21.055], [2.183, 0.279, 20.858], [4.93, 3.834, 23.193], [8.77, 9.08, 22.71], [4.633, 3.94, 21.044], [4.979, 9.109, 18.987], [0.796, 2.086, 22.905], [4.93, 7.332, 23.194], [7.133, 7.758, 17.599], [5.982, 7.204, 19.192], [8.263, 9.888, 16.06], [9.75, 2.175, 18.984], [8.77, 1.033, 17.434], [1.79, 2.07, 19.061], [9.259, 8.699, 17.391], [4.617, 5.645, 19.022], [7.707, 2.217, 16.179], [8.779, 0.8, 13.535], [1.611, 3.995, 14.692], [5.684, 0.768, 17.176], [0.222, 7.461, 17.307], [6.485, 9.389, 16.677], [2.107, 3.817, 20.927], [8.928, 4.757, 13.732], [6.935, 5.534, 15.491], [2.446, 9.582, 15.991], [9.925, 7.192, 21.063], [6.493, 9.332, 10.91]]}, "structure_after_r2SCAN": {"cell_angstrom": [10.5, 10.5, 30.0], "elements": "Si Si O O Si O O Si O Si Si Si O O O O Si Si O O O O Si O O O O O Si O Si O O O O O Si O Si O Si O O O O O O O O O Si O Si Si Si Si O Si O O O O O Si Si O O O O O O Si O Hf O Hf O O O O O O O O O Hf O Hf Hf O O O O O O Hf Hf O Hf Hf O O O O O O Hf Hf O Hf Hf Hf O O Hf O Hf O O Hf O Hf O O Hf Hf O Hf O O O O O O Hf O O O O Hf O Hf O O Sc O Sc O O Cs Cs O O Sc O O Cs Cs O Sc", "tags": "0110000100011010001011010101101001010110101110000001011100011110110101012221211111212112122112121111211222211121222122222222121122211122112211111111111111111111", "positions_angstrom": [[4.136, 7.156, 6.471], [5.374, 8.538, 13.754], [5.384, 3.233, 10.745], [8.192, 3.64, 8.79], [0.783, 10.255, 6.123], [3.46, 0.611, 9.155], [5.888, 6.121, 8.69], [3.99, 6.687, 11.838], [10.328, 5.417, 8.068], [1.398, 2.364, 6.617], [1.23, 7.497, 6.042], [7.136, 1.379, 17.3], [0.241, 8.348, 11.558], [1.045, 3.868, 6.193], [2.793, 2.868, 10.369], [9.166, 0.664, 8.988], [3.33, 0.616, 7.548], [4.938, 7.411, 9.087], [4.848, 7.034, 13.146], [4.761, 0.127, 7.009], [4.258, 9.747, 13.707], [6.493, 9.049, 12.734], [5.347, 4.935, 7.668], [3.353, 1.706, 14.279], [4.253, 4.158, 8.577], [5.828, 8.207, 15.237], [7.31, 9.97, 7.224], [1.281, 6.46, 10.048], [9.226, 8.151, 10.942], [4.71, 5.647, 6.352], [8.612, 3.433, 10.356], [0.608, 2.029, 7.998], [0.932, 1.259, 5.488], [1.126, 0.75, 10.252], [3.703, 7.352, 8.03], [3.884, 5.242, 11.11], [5.804, 9.42, 7.292], [6.049, 0.69, 10.303], [9.07, 5.648, 12.438], [8.168, 1.87, 6.843], [10.488, 1.515, 9.401], [9.794, 10.191, 6.72], [5.587, 1.475, 12.758], [3.298, 0.643, 11.769], [2.517, 7.186, 12.221], [0.265, 6.257, 5.599], [1.03, 7.616, 7.672], [5.348, 8.243, 6.224], [2.071, 10.156, 7.142], [5.714, 8.797, 8.796], [7.937, 3.423, 7.216], [10.076, 2.748, 10.338], [8.584, 0.428, 7.466], [2.674, 1.226, 10.434], [4.042, 3.886, 10.186], [1.068, 6.942, 11.595], [6.418, 3.913, 7.039], [10.377, 4.962, 6.506], [2.784, 7.264, 5.614], [4.678, 7.644, 10.656], [8.498, 7.131, 11.976], [8.727, 4.855, 11.043], [7.707, 2.454, 11.299], [0.256, 6.779, 8.837], [4.084, 0.839, 13.215], [8.368, 9.46, 10.793], [2.973, 2.084, 6.918], [9.459, 7.518, 9.439], [0.846, 8.879, 5.272], [0.243, 5.85, 12.444], [8.918, 4.305, 6.261], [6.163, 1.93, 11.301], [4.183, -0.627, 24.857], [10.803, 6.37, 23.393], [6.669, 1.121, 23.093], [9.149, 4.665, 20.762], [6.667, 4.62, 23.1], [2.506, 4.458, 19.2], [5.301, 1.122, 19.451], [6.255, 2.686, 17.43], [5.316, 6.369, 21.18], [2.638, 8.149, 19.167], [1.418, 8.119, 23.101], [10.512, 4.465, 19.335], [1.416, 4.622, 23.106], [1.317, 6.212, 19.443], [10.599, 7.978, 19.468], [2.89, 1.122, 24.485], [6.531, -0.522, 19.58], [9.432, 2.87, 24.862], [9.392, 1.126, 22.898], [7.8, 1.234, 18.901], [10.562, -0.58, 21.185], [4.145, 1.128, 22.901], [7.951, -0.497, 21.066], [10.803, 2.871, 23.39], [3.854, 1.087, 20.834], [7.752, 4.559, 19.267], [1.334, 2.836, 19.717], [9.139, 1.197, 20.814], [6.668, 8.12, 23.098], [8.388, 9.064, 18.788], [10.525, 2.815, 21.279], [4.144, 8.119, 22.904], [4.181, 2.87, 24.86], [9.39, 4.62, 22.905], [2.889, 4.62, 24.49], [3.994, 8.078, 20.722], [11.145, -0.862, 17.586], [9.159, 8.281, 20.812], [2.889, 8.119, 24.488], [1.402, -0.741, 19.55], [9.432, -0.627, 24.852], [9.43, 6.371, 24.863], [8.138, 8.119, 24.486], [8.045, 6.616, 20.66], [10.806, -0.629, 23.385], [6.99, 2.869, 24.911], [4.14, 4.62, 22.903], [8.14, 1.122, 24.482], [4.18, 6.37, 24.858], [5.556, -0.629, 23.387], [6.993, -0.627, 24.911], [1.74, 2.869, 24.917], [3.894, 4.642, 20.775], [8.138, 4.619, 24.488], [7.976, 2.815, 20.982], [6.452, 3.0, 19.538], [1.743, -0.628, 24.911], [1.74, 6.373, 24.921], [6.99, 6.371, 24.914], [2.799, 6.362, 20.931], [5.299, -0.679, 21.244], [2.818, -0.68, 21.053], [5.552, 2.87, 23.386], [9.392, 8.117, 22.903], [5.262, 2.961, 21.224], [5.586, 8.189, 19.215], [1.418, 1.122, 23.098], [5.553, 6.368, 23.387], [7.424, 6.762, 17.583], [6.575, 6.249, 19.315], [8.911, 8.986, 16.193], [10.4, 1.193, 19.189], [9.421, 0.091, 17.615], [2.444, 1.1, 19.253], [9.996, 7.834, 17.498], [5.229, 4.676, 19.201], [8.448, 1.386, 16.373], [9.017, 0.152, 13.624], [0.657, 4.301, 15.325], [6.425, -0.105, 17.314], [0.788, 6.416, 17.491], [7.091, 8.497, 16.729], [2.739, 2.847, 21.135], [8.618, 5.009, 13.777], [6.224, 4.806, 15.281], [3.462, 10.5, 16.541], [10.531, 6.26, 21.24], [6.438, 9.404, 10.848]]}, "run_times": ["melt and quench of 2 cells with the learned potential PET-MAD, 64 runs (160 atoms): 2,066 to 4,854 s each on 4 vCPUs (AMD EPYC, Intel Xeon).", "r²SCAN relaxation, 127 runs (160 atoms): 124 to 1,353 s each on 16 vCPUs (AMD EPYC, Intel Xeon).", "HSE06 single point, 4 runs (160 atoms): 469 to 1,361 s each on 16 vCPUs (AMD EPYC, Intel Xeon)."]}